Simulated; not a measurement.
{"formula": "Ba2AgSi", "space_group": "Amm2", "property": "electric field gradients and quadrupole couplings", "method": {"name": "r²SCAN", "program": "dft", "known_error": "In our tests on 74 crystals, none a known magnet or with a U, 83 quadrupole couplings lay typically 10% from the measured ones, but small ones can be far off, and in four salts with nearly degenerate d orbitals Fe's Mössbauer splittings were mostly 1.6 to 3 times too large."}, "notes": ["The gradients are for atoms at rest. Vzz is the tensor's principal value of largest size. A coupling is the size of eQVzz/h, for the isotope's tabulated quadrupole moment Q (Stone, IAEA, INDC(NDS)-0833, 2021). A site's number counts its element's sites in the structure's order.", "The gradients are those of the magnetic state, whose order, uneven filling of the orbitals or slight distortion can give a site a gradient or an asymmetry that the structure's symmetry forbids. Where it makes a site's atoms differ, the largest is given. An NQR line leaves out the hyperfine field of that order, which would split it."], "caution": "Some of these results are doubtful; see the notes after them.", "values": {"sites": {"Ba1": {"Vzz_1e21_V_per_m2": 7.18, "asymmetry": 0.57, "Vzz_axis": "along c (towards a neighbouring Ag)", "isotope": "137Ba", "quadrupole_coupling_size_MHz": 41.0, "highest_NQR_line_MHz": 21.6}, "Ba2": {"Vzz_1e21_V_per_m2": 7.18, "asymmetry": 0.09, "Vzz_axis": "along a", "isotope": "137Ba", "quadrupole_coupling_size_MHz": 41.0, "highest_NQR_line_MHz": 20.5}, "Ag": {"Vzz_1e21_V_per_m2": -18.3, "asymmetry": 0.04}, "Si": {"Vzz_1e21_V_per_m2": -1.82, "asymmetry": 0.72}}}, "structure": {"cell": {"a": 4.735, "b": 5.169, "c": 11.169}, "sites": [["Ba", "2a", 0, 0, 0], ["Ba", "2b", 0.5, 0, 0.2961], ["Ag", "2a", 0, 0, 0.688], ["Si", "2b", 0.5, 0, 0.6025]], "relaxed_in": "r²SCAN", "starting_structure": "a calculated one from the Alexandria database"}, "ground_state": {"method": "r²SCAN", "program": "dft", "energy_above_hull_meV_per_atom": 80, "magnetic_order": "ferromagnetic", "kind_of_order_is_decided_in_this_method": false}, "notes_on_the_results": {"notes": ["At Ag and Si, a coarser mesh of k-points may change the gradient by up to a quarter, or by 0.04 × 10²¹ V/m² where it is small.", "The remaining notes are on the crystal's structure and ground state.", "The magnetic order is undecided, since a rougher run with opposed spins, which are slight within the atomic spheres, ended near or below parallel spins and wasn't followed up. DFT often gives a metal weak moments that the real one lacks, so this one's may not be real."]}, "run_times": {"this_property": ["r²SCAN single point with electric field gradients, 2 runs (4 atoms, spin-polarised): 2.0 min (3,024 k-points) and 6.5 min (7,200 k-points) on 16 vCPUs (Intel Xeon)."]}}